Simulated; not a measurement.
{"formula": "Ag2TeSe2", "space_group": "C2/m", "property": "electric field gradients and quadrupole couplings", "method": {"name": "r²SCAN+rVV10", "program": "dft", "known_error": "In our tests on 74 crystals, 83 quadrupole couplings of various elements lay typically 10% from the measured ones, and within 25% four times in five, though small ones can be far off."}, "notes": ["The gradients are for atoms at rest. Vzz is the tensor's principal value of largest size.", "Spin–orbit coupling is left out, which can move the gradients at and beside Te. In our tests it moved some heavy elements' by next to nothing, and Bi's in Bi₂Se₃ by over half."], "caution": "Some of these results are doubtful; see the notes after them.", "structure": {"cell": {"a": 8.122, "b": 3.854, "c": 7.768, "beta": 99.73}, "sites": [["Ag", "4i", 0.1648, 0, 0.5956], ["Te", "2a", 0, 0, 0], ["Se", "4i", 0.4789, 0, 0.732]], "relaxed_in": "r²SCAN+rVV10", "starting_structure": "a calculated one from the Alexandria database"}, "values": {"sites": {"Ag": {"Vzz_1e21_V_per_m2": -6.4, "asymmetry": 0.47, "Vzz_axis": "at 14° to its shortest bond (to Se)"}, "Te": {"Vzz_1e21_V_per_m2": -109, "asymmetry": 0.04}, "Se": {"Vzz_1e21_V_per_m2": -17.6, "asymmetry": 0.39}}}, "ground_state": {"method": "r²SCAN+rVV10", "program": "dft", "energy_above_hull_meV_per_atom": 86, "magnetic_order": "none"}, "notes_on_the_results": {"notes": ["By Löwdin's projections, Ag's d orbitals hold 9.87 electrons, and dxy + dx²−y² − (dxz + dyz)/2 − dz² is +0.03, with z along the axis of Vzz. These counts move charge from anions to cations, so they compare only between sites with like neighbours, and to about 0.03 electron. A positive imbalance makes Vzz more positive, but uneven p orbitals, which aren't counted, often outweigh it.", "At Te and Se, a coarser mesh of k-points may change the gradient by up to a quarter, or by 0.04 × 10²¹ V/m² where it is small."]}, "run_times": {"this_property": ["r²SCAN+rVV10 single point with electric field gradients, 2 runs (5 atoms): 17 s (1,600 k-points) and 22 s (3,388 k-points) on 16 vCPUs (AMD EPYC).", "r²SCAN+rVV10 single point (5 atoms, 784 k-points): 12 s on 16 vCPUs (AMD EPYC).", "Together these used 14 vCPU-minutes."]}}